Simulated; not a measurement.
{"formula": "AgMoO2(PO4)", "space_group": "P2_1/c", "property": "point defect", "of": {"defect": "Ta on Mo's site", "site": ["Mo", "4e", 0.3759, 0.6019, 0.1311]}, "method": {"name": "HSE06 supercell at one k-point, with the atoms held where r²SCAN left them after a search in PBEsol, and corrected for its size", "program": "VASP 6.6.1, with our DFT code for the band gap and the permittivities, and pydefect 0.10.1 for the correction", "known_error": "Only two deep acceptors' levels were checked, which were 0.06 and 0.13 eV deeper than measured; it binds localised holes less deeply than our study in r²SCAN, by up to 2 eV in the widest gaps."}, "notes": ["VASP then ran HSE06 on four of the defect's structures and on the perfect cell, with the atoms held. Those are the states that were stable in r²SCAN or might become so, with any other spin that lay lowest in PBEsol but that neither of the two could hold, and the hybrid hasn't tested any other charge. The valence-band top is the perfect cell's highest level, moved by r²SCAN's step from its k-point to the true top, and the gap of 3.4 eV is HSE06's by our DFT code.", "The remaining notes are on the crystal's structure and ground state.", "r²SCAN puts Cu's and Ag's filled d levels too high, so such a compound's gap is typically 0.8 to 1.5 eV too narrow, and can close."], "caution": "Some of these results are doubtful; see the notes after them.", "structure": {"cell": {"a": 6.346, "b": 11.924, "c": 13.408, "beta": 115.66}, "sites": [["Ag", "4e", 0.0829, 0.213, 0.1255], ["Ag", "4e", 0.3725, 0.7019, 0.8587], ["Mo", "4e", 0.1438, 0.1014, 0.8851], ["Mo", "4e", 0.3759, 0.6019, 0.1311], ["P", "4e", 0.1897, 0.1129, 0.4356], ["P", "4e", 0.3663, 0.5414, 0.6233], ["O", "4e", 0.0373, 0.1644, 0.7556], ["O", "4e", 0.0626, 0.5683, 0.1208], ["O", "4e", 0.1072, 0.9613, 0.8581], ["O", "4e", 0.1492, 0.6164, 0.5959], ["O", "4e", 0.1957, 0.2374, 0.4656], ["O", "4e", 0.2741, 0.6752, 0.0078], ["O", "4e", 0.2918, 0.0704, 0.0624], ["O", "4e", 0.2955, 0.096, 0.3526], ["O", "4e", 0.3342, 0.0509, 0.5429], ["O", "4e", 0.444, 0.7037, 0.2316], ["O", "4e", 0.4765, 0.1083, 0.9174], ["O", "4e", 0.4961, 0.5248, 0.7476]], "relaxed_in": "r²SCAN", "starting_structure": "a calculated one from the Materials Project"}, "values": {"stable_charges": null, "transition_levels": null}, "ground_state": {"method": "r²SCAN", "program": "our DFT code", "energy_above_hull_meV_per_atom": 0, "magnetic_order": "none"}, "notes_on_the_results": {"notes": ["Charges from +1 to −1 were calculated, in a supercell of 144 atoms whose images lie 12.7 Å apart. There, at one mean-value k-point, away from Γ, VASP relaxed ten defect structures with PBEsol, and then, with r²SCAN, the best at each charge that the defect held. A relaxation stops, often at its first step in the second functional, once it is predicted to gain under 4 meV more in the first or 8 meV in the second, and that gain is counted. One that runs out of steps may have up to 50 meV left. The size correction (after Kumagai and Oba) uses a static permittivity of 12.9 to 18.3 by axis. Of two sites it is on the one that is lowest at a charge of −1, by 0.21 eV in PBEsol. Its other charges were started only there, and on another site its levels may differ.", "Its levels in HSE06 aren't settled, since not every run finished soundly.", "Counting from the valence-band top, the study from r²SCAN's energies, in the same gap, has (+1/0) unsettled at 0.53 eV; (0/−1) at 1.29 eV. That study's energy at a charge of 0 isn't plain r²SCAN's, whose self-interaction tends to spread a carrier. The trapped hole's energy is taken from its orbital, as calculated in the same structure without that carrier.", "These further numbers aren't settled. By HSE06's own states, at 0 and −1, (0/−1) lies 1.00 eV above the valence-band top."]}, "run_times": {"this_property": ["Our DFT code, r²SCAN single point (72 atoms, 12 k-points): 20 s on 16 vCPUs (Intel Xeon).", "Our DFT code, HSE06 single point with band energies (72 atoms, 6 k-points, bands at 1 k-point): 4.4 min on 32 vCPUs (Intel Xeon).", "Our DFT code, r²SCAN single point with band energies (72 atoms, 24 k-points, bands at 4 k-points): 16 s on 16 vCPUs (AMD EPYC).", "Our DFT code, r²SCAN DFPT Γ-point phonons, permittivity and Born charges with their ground state (72 atoms, 20 k-points, further k-points of its own for the field's response): 19 min on 16 vCPUs (Intel Xeon).", "pydefect, finite-size charge corrections, 19 runs: 2 to 3 s each on 4 vCPUs, summing to 44 s.", "Its runs, timed or not, include those on the perfect crystal, and the semilocal search for the defect's structures."]}}